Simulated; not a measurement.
{"formula": "Cs3W2Cl9", "space_group": "P6_3/mmc", "property": "effective masses", "method": {"name": "r²SCAN+U+rVV10 without spin–orbit coupling or phonons, as the bare bands' conductivity masses, averaged over each edge's carriers at 300 K", "program": "The DFT code and BoltzTraP2 26.3.1"}, "notes": ["A carrier's mass is the harmonic mean over directions.", "The distance to the next band is the least at one k-point, among the states within 0.1 eV of the edge.", "The masses are averaged over magnetic domains.", "Spin–orbit coupling on its heavy atoms can change the masses markedly.", "Spin–orbit coupling splits a degenerate valence top, and can make the holes' density-of-states mass lighter.", "The moments are held in their order, which a real crystal may have lost at 300 K. Another order, even of nearly the same energy, can halve or double a heavy mass.", "Values are capped at 50 mₑ. A heavier mass is only rough, and the interpolation's noise can make it far too light.", "These masses can depend strongly on the U, and with the same U two codes differed by a quarter in one of our tests. Real carriers in such a crystal may hop as small polarons, which are left out.", "The remaining notes are on the crystal's structure and ground state.", "The magnetic orders were compared without spin–orbit coupling, which is strong on W, and can change which is lowest.", "r²SCAN+U+rVV10 can choose the wrong magnetic order, or give one to a crystal that really has none."], "caution": "Some of these results are doubtful; see the notes after them.", "structure": {"cell": {"a": 7.236, "c": 17.91}, "sites": [["Cs", "2b", 0, 0, 0.25], ["Cs", "4f", "1/3", "2/3", 0.0742], ["W", "4f", "1/3", "2/3", 0.6653], ["Cl", "6h", 0.5043, 0.0086, 0.25], ["Cl", "12k", 0.1733, 0.3466, 0.5906]], "relaxed_in": "r²SCAN+U+rVV10 (U = 3 eV on W)", "starting_structure": "a measured one from the Crystallography Open Database"}, "values": {"electron_mass_mₑ": 7.2, "electron_masses_by_direction_mₑ": {"in the ab plane": 5.9, "along c": 13}, "electron_density_of_states_mass_mₑ": 7.8, "effective_density_of_conduction_states_at_300_K_per_cm3": 5.5e+20, "distance_to_the_next_conduction_band_of_its_spin_eV": 0.0, "hole_mass_mₑ": 5.6, "hole_masses_by_direction_mₑ": {"in the ab plane": 3.7, "along c": "over 50"}, "hole_density_of_states_mass_mₑ": 7.7, "effective_density_of_valence_states_at_300_K_per_cm3": 5.4e+20, "distance_to_the_next_valence_band_of_its_spin_eV": 0.0}, "ground_state": {"method": "r²SCAN+U+rVV10", "program": "dft", "energy_above_hull_meV_per_atom": 0, "magnetic_order": "antiferromagnetic"}, "notes_on_the_results": {"notes": ["Holes: 3.74 mₑ in the ab plane and over 410 along c, with a harmonic mean of 5.59. Their density-of-states mass, with all bands and valleys, is 7.74 mₑ. Two bands of one spin meet at the edge.", "The magnetic cell is twice as large as the crystal's primitive cell. That folds the bands, so the next band can be the same one, brought from another wavevector.", "The remaining notes are on the crystal's structure and ground state.", "The lowest calculated mixture of competing phases rests on the fitted energy of W, with which that metal's compounds are usually off by 0.1 eV for each of its atoms, and seldom by over 0.3. Alloys and other metal-rich compounds of W are left out in r²SCAN+U+rVV10, and one of them might lower the mixture.", "The ground state's band edges weren't searched for again with spin–orbit coupling, so its gap with that may be too wide.", "The gap in r²SCAN+U+rVV10 may be too narrow, but a U on Mo or W can also open a gap in a crystal that is really a metal.", "A U works against bonds between atoms of Mo or W, and favours moments in their place: in our tests with r²SCAN, it removed the pairs of MoO₂'s measured structure, and took the real La₂Mo₂O₇ from 9 to 67 meV per atom above the hull. Here such atoms have moments and lie near enough to bond, so those moments, the structure and any gap may be false, and the crystal may seem more stable than it is."], "on_the_method": {"known_error": "We have no test on magnets or on bands as narrow as its electrons' and holes', whose masses depend strongly on the functional and the U, and whose real carriers often hop as small polarons."}}, "run_times": {"this_property": ["r²SCAN+U+rVV10 single point with band energies, 8 runs (56 atoms, 45 k-points, spin-polarised): from 44 s (bands at 2 k-points) to 7.6 min (bands at 160 k-points) on 16 vCPUs (AMD EPYC), summing to 35 min.", "BoltzTraP2, band interpolation and Boltzmann transport (56 atoms, 64 bands, 103 irreducible k-points): 6 s on 4 vCPUs (AMD EPYC).", "Together these used 9.4 vCPU-hours."]}}